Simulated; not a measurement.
{"formula": "Ti3O5(OH)2", "space_group": "C2/m", "property": "the gap and the moments in a hybrid functional", "method": {"name": "a hybrid functional, starting from the crystal as relaxed in r²SCAN+rVV10", "program": "dft", "settings": {"hybrid": "r2SCAN0"}, "run_in": "r²SCAN0", "as_run": ["The DFT code calculated the crystal as relaxed in r²SCAN+rVV10, with no atom moved, in r²SCAN0, which has 25% exact exchange at every range, with the rest of exchange and correlation from r²SCAN."], "in_general": "Bands and any moments are made self-consistent in the hybrid from the ground state's magnetic order, with atoms held and without spin–orbit coupling. The less a crystal screens, the more exact exchange it needs. In our tests against 125 nonmagnetic solids' measured gaps, HSE06 was mostly nearer where PBE0 gave under 5 eV, which averaged 0.5 too wide. PBE0 was nearer above. Beyond 6.5 eV both fell short. The DFT code gives the levels and the moments, and our own scripts find the band edges among them."}, "notes": ["The DFT code calculated the crystal as relaxed in r²SCAN+rVV10, with no atom moved, in r²SCAN0, which has 25% exact exchange at every range, with the rest of exchange and correlation from r²SCAN."], "values": {"band_gap_by_r²SCAN0_in_eV": 5.84}, "structure": {"cell": {"a": 15.793, "b": 3.724, "c": 9.412, "beta": 98.29}, "sites": [["Ti", "4i", 0.1229, 0, 0.349], ["Ti", "4i", 0.1736, 0, 0.0172], ["Ti", "4i", 0.2286, 0, 0.7162], ["O", "4i", 0.0131, 0, 0.3581], ["O", "4i", 0.0779, 0, 0.1165], ["O", "4i", 0.133, 0, 0.8322], ["O", "4i", 0.1695, 0, 0.545], ["O", "4i", 0.2393, 0, 0.244], ["O", "4i", 0.2936, 0, 0.9545], ["O", "4i", 0.3467, 0, 0.6699], ["H", "4i", 0.0163, 0, 0.104], ["H", "4i", 0.044, 0, 0.6983]], "relaxed_in": "r²SCAN+rVV10", "starting_structure": "a calculated one from the Materials Project"}, "notes_on_the_results": {"notes": ["Band gap (r²SCAN0): 5.84 eV, indirect, from a point near k = (0.22, 0.13, 0.2) to the zone-boundary point k = (1, 0, 0). The least direct gap is 5.89 eV, at a point near k = (0.3, 0, 0.2). r²SCAN+rVV10's own gap is 3.54 eV, and its least direct gap is 3.59 eV. Here k is in the reciprocal axes of the conventional cell."]}, "run_times": {"this_calculation": ["r²SCAN0 single point with band energies (24 atoms, 25 k-points, bands at 11 k-points): 24 s on 16 vCPUs (AMD EPYC)."]}}